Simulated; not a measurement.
{"formula": "Y3AuZn2", "space_group": "P4/mmm", "property": "relaxed structure and formation energy", "method": {"name": "r²SCAN", "program": "dft", "known_error": "On alloys and other crystals with few anions or none in our tests, it missed measured formation enthalpies by 0.05 eV per atom and volumes by 1.5% on average. Its competing phases and elements may have used any of our builds. Put on one zero, their energies agreed within 0.13 meV per atom in nine of ten, but about one magnetic run in fifty ended in another state."}, "notes": ["A learned potential took the relaxation's first steps, and DFT finished it. No distortion of lower symmetry was looked for, except any that an order of spins or orbitals brings, so the crystal may be unstable against one.", "The values with spin–orbit coupling rest on a further run, with no atom moved. All the others leave it out.", "The hull is built from a list of measured and predicted phases of these elements, in the same method. Most of those were relaxed by a learned potential and then loosely by DFT, which in a few left the potential's cell as it was.", "In our tests the cohesive energies of 22 transition metals missed by 0.4 eV per atom on average, and a compound carries its elements' errors in proportion.", "The states at the Fermi level are averaged over about 0.1 eV.", "A label such as Y1 counts that element's sites, in the structure's order.", "The formation energy is relative to hcp Y (ferromagnetic in r²SCAN, unlike the real metal; the moments lower that metal by about 40 meV per Y atom), fcc Au and hcp Zn.", "Our list of phases has no other structure of this formula, so none was compared."], "values": {"formation_energy_eV_per_atom": -0.57, "energy_above_hull_meV_per_atom": 11, "cohesive_energy_eV_per_atom": 3.69, "band_gap_eV": 0.0, "states_at_fermi_level_per_eV_per_atom": 0.71, "unenhanced_sommerfeld_coefficient_mJ_per_K2_per_mol_of_atoms": 1.67, "density_g_per_cm3": 7.23, "volume_Å3_per_atom": 22.74, "magnetic_order": "none", "formation_energy_with_spin_orbit_eV_per_atom": -0.58, "band_gap_with_spin_orbit_eV": 0.0, "states_at_fermi_level_with_spin_orbit_per_eV_per_atom": 0.69, "dimensions_of_bonding": 3, "is_polar": false, "nearest_neighbours_Å": {"Y–Zn": 3.06, "Y–Au": 3.1}, "neighbours": {"Y1": "8 Zn at 3.06 Å and 6 Y (2 at 3.55 and 4 at 3.58 Å)", "Y2": "4 Au at 3.10 Å, 4 Zn at 3.12 Å and 6 Y (1 at 3.55, 1 at 3.57 and 4 at 3.58 Å)", "Au": "8 Y at 3.10 Å and 4 Au at 3.58 Å", "Zn": "8 Y (4 at 3.06 and 4 at 3.12 Å)"}, "shortest_distances_of_other_pairs_Å": {"Zn–Zn": 3.45, "Au–Zn": 3.61}, "lowest_mixture_of_other_formulas": [{"formula": "Y2Au", "space_group": "Pnma", "share_of_atoms": 0.5, "formation_energy_eV_per_atom": -0.709, "structure_is_from": "the Materials Project"}, {"formula": "YZn2", "space_group": "Imma", "share_of_atoms": 0.5, "formation_energy_eV_per_atom": -0.453, "structure_is_by_analogy": true}], "energy_above_that_mixture_meV_per_atom": 11}, "structure": {"cell": {"a": 3.577, "c": 10.662}, "sites": [["Y", "1a", 0, 0, 0], ["Y", "2g", 0, 0, 0.3327], ["Au", "1d", 0.5, 0.5, 0.5], ["Zn", "2h", 0.5, 0.5, 0.1616]], "relaxed_in": "r²SCAN", "before_relaxation": {"source": "a calculated one from the Alexandria database", "space_group": "P4/mmm", "cell": {"a": 3.6, "c": 10.678}, "sites": [["Y", "1a", 0, 0, 0], ["Y", "2g", 0, 0, 0.3315], ["Au", "1d", 0.5, 0.5, 0.5], ["Zn", "2h", 0.5, 0.5, 0.1611]]}}, "notes_on_the_results": {"notes": ["The relaxed crystal is itself among the listed phases, one from Alexandria.", "No lower state came from starting with parallel or opposed spins."]}, "run_times": {"relaxation_and_ground_state": ["The learned potential PET-MAD, first guess at the structure, which DFT may not use (6 atoms): 13 s on 4 vCPUs (Intel Xeon).", "r²SCAN single point, 12 runs: from 8 s (6 atoms, 256 k-points, light settings) to 19 s (6 atoms, 100 k-points, spin-polarised) on 4 vCPUs (AMD EPYC), summing to 2.9 min.", "r²SCAN relaxation (6 atoms, 288 k-points, 4 steps): 14 s on 4 vCPUs (AMD EPYC).", "r²SCAN single point with band energies (6 atoms, 324 k-points, bands at 164 k-points): 8 s on 4 vCPUs (AMD EPYC).", "r²SCAN single point with density of states (6 atoms, 128 k-points, 1,024-point k-mesh for the density of states): 12 s on 4 vCPUs (AMD EPYC).", "r²SCAN+SOC single point with density of states (6 atoms, 128 k-points, 1,024-point k-mesh for the density of states): 15 s on 16 vCPUs (AMD EPYC).", "Together these used 19 vCPU-minutes."]}}